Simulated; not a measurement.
{"formula": "PtN2", "space_group": "Pa-3", "property": "point defect", "of": {"defect": "P on N's site"}, "method": {"name": "r²SCAN supercell at one k-point, searched from several starting structures in PBEsol, corrected for its size, and set against HSE06's band edges", "program": "VASP 6.6.1, with our DFT code for the band edges and the permittivity, and pydefect 0.10.1 for the correction", "known_error": "This sort of defect wasn't checked systematically, but donors' levels deeper than 0.1 eV were 0.4 eV from measured ones on average, and anion vacancies' 0.6 eV; formation energies were 0.5 eV off for Schottky and Frenkel pairs, nearly all in halides, and a like calculation of neutral oxygen vacancies was 0.8 eV off."}, "notes": ["An electron that might trap itself beside it wasn't sought. Only the nearest neighbours are listed, so longer bonds may be left out. In such a compound of Pt, HSE06's gap may be too wide as well as too narrow, and the levels' depths err with it. The edges' error also passes into the formation energies of charged states, and of those with a shallow or localised carrier.", "The remaining notes are on the crystal's structure and ground state.", "The gap in r²SCAN is typically 20 to 30% too narrow, by our tests."], "caution": "Some of these results are doubtful; see the notes after them.", "structure": {"cell": {"a": 4.82}, "sites": [["Pt", "4a", 0, 0, 0], ["N", "8c", 0.4151, 0.4151, 0.4151]], "relaxed_in": "r²SCAN", "starting_structure": "a calculated one from the Open Quantum Materials Database"}, "values": {"host_band_gap_eV": 2.45, "stable_charges": [0], "transition_levels": [], "formation_energy_with_fermi_level_at_valence_band_top_eV": {"0": 1.28}, "formation_energy_with_fermi_level_in_mid_gap_eV": 1.28, "growth_for_these_energies": {"chemical_potentials_from_elements_at_0_K_eV": {"P": -1.56, "N": 0.0}, "in_equilibrium_with": ["the phases into which the crystal would decompose, in its place", "elemental Pt", "solid Pt₅P₂ from the Materials Project"]}}, "ground_state": {"method": "r²SCAN", "program": "our DFT code", "energy_above_hull_meV_per_atom": 359, "magnetic_order": "none"}, "notes_on_the_results": {"notes": ["Charges from +2 to −2 were calculated, in a supercell of 96 atoms whose images lie 9.6 Å apart. There, at one mean-value k-point, away from Γ, VASP relaxed 14 defect structures with PBEsol, and then, with r²SCAN, the best at each charge that the defect held. A relaxation stops, often at its first step in the second functional, once it is predicted to gain under 4 meV more in the first or 8 meV in the second, and that gain is counted. One that runs out of steps may have up to 50 meV left. The size correction (after Kumagai and Oba) uses a static permittivity of 19.2.", "Aligned by the mean electrostatic potential, HSE06's valence-band top lies 0.46 eV below r²SCAN's, and its conduction-band bottom 0.37 eV above r²SCAN's, whose gap is 1.62 eV with the supercell's settings. These values leave out spin–orbit coupling, which narrows the ground state's gap by 0.02 eV. Unless it is said below, a deep level stays put while those edges move, so its depth changes by that edge's shift.", "The defect is neutral at every Fermi level, with no level in the gap.", "At a charge of 0, it has 1 N at 1.63 Å, where N had 1 N at 1.42 Å.", "By these energies the crystal can't form from N₂ at 1000 K and 1 bar (−1.03 eV for N), so, of the growths that its competing phases allow, the one that needs the least of that gas is taken, whether or not it is the best. These energies put the crystal 349 meV per atom above its competing phases of other formulas, so it is taken as level with them, which narrows the chemical potentials' range or fixes them.", "No growth is in equilibrium with so unstable a crystal. Its own atoms' chemical potentials are on average 0.35 eV higher than those that are used, and one element's may be many times that, which would shift the formation energies, but not the levels.", "The remaining notes are on the crystal's structure and ground state.", "Learned potentials relaxed some other structures of this formula and put them higher, and DFT didn't calculate them, so one may still be lower."]}, "run_times": {"this_property": ["Our DFT code, r²SCAN single point (12 atoms, 5×5×5 k-mesh): 3 s on 4 vCPUs (AMD EPYC 9R45).", "Our DFT code, HSE06 single point with band energies (12 atoms, 5×5×5 k-mesh, bands at 2 k-points): 32 s on 16 vCPUs (AMD EPYC).", "Our DFT code, r²SCAN single point with band energies (12 atoms, 250 k-points, bands at 4 k-points): 4 s on 4 vCPUs (AMD EPYC 9R45).", "Our DFT code, r²SCAN DFPT Γ-point phonons, permittivity and Born charges with their ground state (12 atoms, 128 k-points, 432-point k-mesh for the density and further k-points of its own for the field's response): 42 s on 4 vCPUs (AMD EPYC 9R45).", "pydefect, finite-size charge corrections, 11 runs: 3 to 4 s each on 4 vCPUs (AMD EPYC), summing to 38 s.", "Its runs, timed or not, include those on the perfect crystal, and any on an element, but not those behind its hull of competing phases."]}}